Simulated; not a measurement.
{"series": "Ions by the loss of Me from HfMeClₙ, in the gas", "what_changes": "the number of Cl ligands, n", "about": "These values are gathered from the members' own records, and the series may have further members that aren't given here. A pair of members is compared in the methods that have both. The methods disagree on it if two put it in opposite orders, each by more than any stated margin, and it's otherwise too close to tell if one is within that margin. Signs are counted likewise. A percentage is null where the mean size is within the margin. Agreement between methods doesn't show that they're right.", "quantities": [{"quantity": "the threshold at 0 K of dissociative attachment, with the electron on what is lost, in eV", "methods_and_checks": ["A threshold is the least energy that an electron has to bring for the parts at rest, with no barrier or resonance calculated, and a negative one means that the step gives out energy. Single points in PySCF, in a triple-zeta basis with diffuse functions (quadruple zeta for CCSD(T)), on ωB97X-D3(BJ) structures, with a shared spin–orbit shift and, unless the value is vertical, zero-point energy. A member may never have been made. Each ion has the lowest form that any start reached. Other isomers weren't searched for, and may lie lower. Thresholds of attachment aren't checked against measurements."], "members": [{"member": "e⁻ + HfMe → Hf + CH3⁻", "note": "One determinant may give only part of the spin–orbit lowering of the free Hf, so thresholds that produce it may be too high.", "ωB97M-V": 2.92, "PBE0-D3(BJ)": 3.03, "r²SCAN-D4": 3.02, "B2GP-PLYP-D3(BJ)": 2.98, "CCSD(T)": 2.91}, {"member": "e⁻ + HfMeCl → HfCl + CH3⁻", "note": "In the reference determinant of CCSD(T), HfMeCl is a mixture of spins (⟨S²⟩ is 0.49, against 0.00 for a pure singlet), which makes CCSD(T) less sure. In the reference determinant of B2GP-PLYP-D3(BJ), HfCl is a mixture of spins (⟨S²⟩ is 0.90, against 0.75 for a pure doublet), which makes B2GP-PLYP-D3(BJ) less sure.", "ωB97M-V": 3.02, "PBE0-D3(BJ)": 3.19, "r²SCAN-D4": 3.22, "B2GP-PLYP-D3(BJ)": 3.11, "CCSD(T)": 2.94}, {"member": "e⁻ + HfMeCl2 → HfCl2 + CH3⁻", "note": "In the reference determinant of CCSD(T), HfCl2 is a mixture of spins (⟨S²⟩ is 0.51, against 0.00 for a pure singlet), which makes CCSD(T) and B2GP-PLYP-D3(BJ) less sure.", "ωB97M-V": 2.98, "PBE0-D3(BJ)": 3.26, "r²SCAN-D4": 3.32, "B2GP-PLYP-D3(BJ)": 3.16, "CCSD(T)": 2.98}, {"member": "e⁻ + HfMeCl3 → HfCl3 + CH3⁻", "ωB97M-V": 3.36, "PBE0-D3(BJ)": 3.39, "r²SCAN-D4": 3.33, "B2GP-PLYP-D3(BJ)": 3.4, "CCSD(T)": 3.28}], "agreement": {"margin": 0.05, "all methods": {"on_each_member's_sign": {"agree": 4, "disagree": 0}, "on_each_pair's_order": {"agree": 3, "disagree": 0, "too_close_to_tell": 3}}, "PBE0-D3(BJ) against ωB97M-V": {"on_each_member's_sign": {"agree": 4, "disagree": 0}, "on_each_pair's_order": {"agree": 5, "disagree": 0, "too_close_to_tell": 1}, "mean_difference": 0.147, "mean_absolute_difference_as_percent_of_the_mean_size": 4.8, "mean_absolute_difference_in_changes_between_members_as_percent_of_their_mean_size": 59.6}, "r²SCAN-D4 against ωB97M-V": {"on_each_member's_sign": {"agree": 4, "disagree": 0}, "on_each_pair's_order": {"agree": 4, "disagree": 0, "too_close_to_tell": 2}, "mean_difference": 0.153, "mean_absolute_difference_as_percent_of_the_mean_size": 5.5, "mean_absolute_difference_in_changes_between_members_as_percent_of_their_mean_size": 89.0}, "B2GP-PLYP-D3(BJ) against ωB97M-V": {"on_each_member's_sign": {"agree": 4, "disagree": 0}, "on_each_pair's_order": {"agree": 5, "disagree": 0, "too_close_to_tell": 1}, "mean_difference": 0.0925, "mean_absolute_difference_as_percent_of_the_mean_size": 3.0, "mean_absolute_difference_in_changes_between_members_as_percent_of_their_mean_size": 33.1}, "CCSD(T) against ωB97M-V": {"on_each_member's_sign": {"agree": 4, "disagree": 0}, "on_each_pair's_order": {"agree": 4, "disagree": 0, "too_close_to_tell": 2}, "mean_difference": -0.0425, "mean_absolute_difference_as_percent_of_the_mean_size": 1.4, "mean_absolute_difference_in_changes_between_members_as_percent_of_their_mean_size": 22.8}}}, {"quantity": "the threshold at 0 K of dissociative ionisation, in eV", "methods_and_checks": ["A threshold is the least energy that an electron has to bring for the parts at rest, with no barrier or resonance calculated, and a negative one means that the step gives out energy. Single points in PySCF, in a triple-zeta basis with diffuse functions (quadruple zeta for CCSD(T)), on ωB97X-D3(BJ) structures, with a shared spin–orbit shift and, unless the value is vertical, zero-point energy. A member may never have been made. Each ion has the lowest form that any start reached. Other isomers weren't searched for, and may lie lower. The check that follows covers only the members that are marked as within it. On 16 measured thresholds of dissociative ionisation (of halomethanes, three hydrides and three carbonyls), ωB97M-V is off by a mean of 0.25 eV (2.1%), which passes the limit of 3% that was set beforehand, as do its trends."], "members": [{"member": "e⁻ + HfMe → Hf⁺ + CH3 + 2 e⁻", "note": "In ωB97M-V, Hf⁺ is a mixture of spins (⟨S²⟩ is 0.91, against 0.75 for a pure doublet), and no energy is corrected for that. One determinant may give only part of the spin–orbit lowering of the free Hf⁺, so thresholds that produce it may be too high.", "ωB97M-V": 9.43, "PBE0-D3(BJ)": 9.53, "r²SCAN-D4": 9.44, "B2GP-PLYP-D3(BJ)": 9.43, "CCSD(T)": 9.4}, {"member": "e⁻ + HfMeCl → HfCl⁺ + CH3 + 2 e⁻", "note": "In the reference determinant of CCSD(T), HfMeCl is a mixture of spins (⟨S²⟩ is 0.49, against 0.00 for a pure singlet), which makes CCSD(T) less sure. In ωB97M-V, HfCl⁺ is a mixture of spins (⟨S²⟩ is 0.39, against 0.00 for a pure singlet), and no energy is corrected for that.", "ωB97M-V": 10.06, "PBE0-D3(BJ)": 10.03, "r²SCAN-D4": 9.92, "B2GP-PLYP-D3(BJ)": 10.03, "CCSD(T)": 10.06}, {"member": "e⁻ + HfMeCl2 → HfCl2⁺ + CH3 + 2 e⁻", "ωB97M-V": 10.7, "PBE0-D3(BJ)": 10.59, "r²SCAN-D4": 10.53, "B2GP-PLYP-D3(BJ)": 10.58, "CCSD(T)": 10.65}, {"member": "e⁻ + HfMeCl3 → HfCl3⁺ + CH3 + 2 e⁻", "ωB97M-V": 11.19, "PBE0-D3(BJ)": 11.06, "r²SCAN-D4": 10.97, "B2GP-PLYP-D3(BJ)": 11.11, "CCSD(T)": 11.14}], "agreement": {"margin": 0.05, "all methods": {"on_each_member's_sign": {"agree": 4, "disagree": 0}, "on_each_pair's_order": {"agree": 6, "disagree": 0}}, "PBE0-D3(BJ) against ωB97M-V": {"on_each_member's_sign": {"agree": 4, "disagree": 0}, "on_each_pair's_order": {"agree": 6, "disagree": 0}, "mean_difference": -0.0425, "mean_absolute_difference_as_percent_of_the_mean_size": 0.9, "mean_absolute_difference_in_changes_between_members_as_percent_of_their_mean_size": 13.0}, "r²SCAN-D4 against ωB97M-V": {"on_each_member's_sign": {"agree": 4, "disagree": 0}, "on_each_pair's_order": {"agree": 6, "disagree": 0}, "mean_difference": -0.13, "mean_absolute_difference_as_percent_of_the_mean_size": 1.3, "mean_absolute_difference_in_changes_between_members_as_percent_of_their_mean_size": 12.2}, "B2GP-PLYP-D3(BJ) against ωB97M-V": {"on_each_member's_sign": {"agree": 4, "disagree": 0}, "on_each_pair's_order": {"agree": 6, "disagree": 0}, "mean_difference": -0.0575, "mean_absolute_difference_as_percent_of_the_mean_size": 0.6, "mean_absolute_difference_in_changes_between_members_as_percent_of_their_mean_size": 6.9}, "CCSD(T) against ωB97M-V": {"on_each_member's_sign": {"agree": 4, "disagree": 0}, "on_each_pair's_order": {"agree": 6, "disagree": 0}, "mean_difference": -0.0325, "mean_absolute_difference_as_percent_of_the_mean_size": 0.3, "mean_absolute_difference_in_changes_between_members_as_percent_of_their_mean_size": 2.9}}}, {"quantity": "the threshold at 0 K of dissociative attachment, with the electron on what remains, in eV", "methods_and_checks": ["A threshold is the least energy that an electron has to bring for the parts at rest, with no barrier or resonance calculated, and a negative one means that the step gives out energy. Single points in PySCF, in a triple-zeta basis with diffuse functions (quadruple zeta for CCSD(T)), on ωB97X-D3(BJ) structures, with a shared spin–orbit shift and, unless the value is vertical, zero-point energy. A member may never have been made. Each ion has the lowest form that any start reached. Other isomers weren't searched for, and may lie lower. Thresholds of attachment aren't checked against measurements."], "members": [{"member": "e⁻ + HfMeCl → HfCl⁻ + CH3", "note": "In the reference determinant of CCSD(T), HfMeCl is a mixture of spins (⟨S²⟩ is 0.49, against 0.00 for a pure singlet), which makes CCSD(T) less sure.", "ωB97M-V": 2.75, "PBE0-D3(BJ)": 2.61, "r²SCAN-D4": 2.5, "B2GP-PLYP-D3(BJ)": 2.7, "CCSD(T)": 2.61}, {"member": "e⁻ + HfMeCl2 → HfCl2⁻ + CH3", "ωB97M-V": 1.78, "PBE0-D3(BJ)": 1.91, "r²SCAN-D4": 1.95, "B2GP-PLYP-D3(BJ)": 1.76, "CCSD(T)": 1.69}, {"member": "e⁻ + HfMeCl3 → HfCl3⁻ + CH3", "ωB97M-V": 2.07, "PBE0-D3(BJ)": 2.12, "r²SCAN-D4": 2.09, "B2GP-PLYP-D3(BJ)": 2.03, "CCSD(T)": 1.89}], "agreement": {"margin": 0.05, "all methods": {"on_each_member's_sign": {"agree": 3, "disagree": 0}, "on_each_pair's_order": {"agree": 3, "disagree": 0}}, "PBE0-D3(BJ) against ωB97M-V": {"on_each_member's_sign": {"agree": 3, "disagree": 0}, "on_each_pair's_order": {"agree": 3, "disagree": 0}, "mean_difference": 0.0133, "mean_absolute_difference_as_percent_of_the_mean_size": 4.8, "mean_absolute_difference_in_changes_between_members_as_percent_of_their_mean_size": 27.8}, "r²SCAN-D4 against ωB97M-V": {"on_each_member's_sign": {"agree": 3, "disagree": 0}, "on_each_pair's_order": {"agree": 3, "disagree": 0}, "mean_difference": -0.02, "mean_absolute_difference_as_percent_of_the_mean_size": 6.7, "mean_absolute_difference_in_changes_between_members_as_percent_of_their_mean_size": 43.3}, "B2GP-PLYP-D3(BJ) against ωB97M-V": {"on_each_member's_sign": {"agree": 3, "disagree": 0}, "on_each_pair's_order": {"agree": 3, "disagree": 0}, "mean_difference": -0.0367, "mean_absolute_difference_as_percent_of_the_mean_size": 1.7, "mean_absolute_difference_in_changes_between_members_as_percent_of_their_mean_size": 3.1}, "CCSD(T) against ωB97M-V": {"on_each_member's_sign": {"agree": 3, "disagree": 0}, "on_each_pair's_order": {"agree": 3, "disagree": 0}, "mean_difference": -0.137, "mean_absolute_difference_as_percent_of_the_mean_size": 6.2, "mean_absolute_difference_in_changes_between_members_as_percent_of_their_mean_size": 9.3}}}]}